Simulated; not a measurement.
{"formula": "SbOBr", "space_group": "C2/m", "property": "Bader charges", "method": {"name": "r²SCAN+rVV10, with Bader's analysis of the density", "program": "our DFT code", "known_error": "In our tests on over 100 crystals, our DFT code's and VASP's mean charges of an element differed by 0.01 e in the median, and by about 0.3 e at most, in perchlorates, where our DFT code's match a calculation with all the electrons."}, "notes": ["A Bader charge is not an oxidation state: in a salt it's usually smaller, and in an alloy it also counts how the atoms share the space.", "Our own script averages the atoms' charges, and gives any maximum of the density on a bond between two like atoms of a non-metal or metalloid to those atoms.", "The values leave out spin–orbit coupling.", "The remaining notes are on the crystal's structure and ground state.", "The gap in r²SCAN+rVV10 is typically 20 to 30% too narrow, by our tests."], "values": {"mean_charges_e": {"Sb": 1.83, "O": -1.28, "Br": -0.55}, "mean_basin_volumes_Å3": {"Sb": 21.4, "O": 14.1, "Br": 35.2}}, "structure": {"cell": {"a": 11.114, "b": 4.126, "c": 6.519, "beta": 108.6}, "sites": [["Sb", "4i", 0.1892, 0, 0.288], ["O", "4i", 0.2661, 0, 0.6112], ["Br", "4i", 0.3991, 0, 0.1905]], "relaxed_in": "r²SCAN+rVV10", "starting_structure": "a calculated one from the Alexandria database"}, "ground_state": {"method": "r²SCAN+rVV10", "program": "our DFT code", "energy_above_hull_meV_per_atom": 7, "magnetic_order": "none"}, "notes_on_the_results": {"notes": ["The remaining notes are on the crystal's structure and ground state.", "The crystal's relaxation began in space group P-1 with 6 atoms in the primitive cell, and ended within 0.03 Å of the higher symmetry of space group C2/m.", "The crystal lies 7 meV per atom above another structure of this formula, one from the Materials Project in space group P2_1/c, whose strongest bonds, judged by their lengths, form a three-dimensional network."]}, "run_times": {"this_property": ["Our DFT code, r²SCAN+rVV10 single point with Bader charges (6 atoms, 315 k-points): 36 s on 4 vCPUs (Intel Xeon)."]}}